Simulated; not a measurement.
{"formula": "ZnSe", "space_group": "P6_3mc", "property": "point defect", "of": {"defect": "Tb on Zn's site"}, "method": {"name": "HSE06 supercell at one k-point, with the atoms held where r²SCAN left them after a search in PBEsol, and corrected for its size, with the 4f electrons of Tb held in the core, as many as Tb³⁺ has", "program": "VASP 6.6.1, with our DFT code for the band gap and the permittivities, and pydefect 0.10.1 for the correction", "known_error": "This sort of defect wasn't checked systematically, but donors' levels deeper than 0.1 eV were 0.3 eV from measured ones on average, and anion vacancies' 0.5 eV; any level at which the 4f shell of Tb gains or loses an electron is missing, and so is any charge that needs one."}, "notes": ["Charges from +1 to −1 were calculated, in a supercell of 48 atoms whose images lie 10.4 Å apart. There, at one mean-value k-point, away from Γ, VASP relaxed ten defect structures with PBEsol, and then, with r²SCAN, the best at each charge that the defect held. A relaxation stops, often at its first step in the second functional, once it is predicted to gain under 4 meV more in the first or 8 meV in the second, and that gain is counted. One that runs out of steps may have up to 50 meV left. The size correction (after Kumagai and Oba) uses a static permittivity of 9.1 to 9.6 by axis.", "The 4f electrons of Tb are held in the core, so any band edge, level or trapping that they would bring is left out.", "Only the nearest neighbours are listed, so longer bonds may be left out.", "The remaining notes are on the crystal's structure and ground state.", "The gap in r²SCAN is typically 20 to 30% too narrow, by our tests."], "caution": "Some of these results are doubtful; see the notes after them.", "values": {"host_band_gap_eV": 2.46, "stable_charges": [1, 0], "transition_levels": [{"charges": "+1/0", "above_valence_band_eV": 2.43, "below_conduction_band_eV": 0.02, "kind": "shallow donor"}]}, "structure": {"cell": {"a": 4, "c": 6.57}, "sites": [["Zn", "2b", "1/3", "2/3", 0], ["Se", "2b", "1/3", "2/3", 0.374]], "relaxed_in": "r²SCAN", "starting_structure": "a measured one from the Crystallography Open Database"}, "ground_state": {"method": "r²SCAN", "program": "our DFT code", "energy_above_hull_meV_per_atom": 0, "magnetic_order": "none"}, "notes_on_the_results": {"notes": ["VASP then ran HSE06 on three of the defect's structures and on the perfect cell, with the atoms held. Those are the states that were stable in r²SCAN or might become so, and the hybrid hasn't tested any other charge. The valence-band top is the perfect cell's highest level, moved by r²SCAN's step from its k-point to the true top, and the gap of 2.5 eV is HSE06's by our DFT code.", "As the Fermi level rises through the gap, the defect's charge goes from +1 to 0. (+1/0) is shallow: no deeper state of its electron was found, and a hydrogen-like model with a calculated band mass of 0.14 free-electron masses binds it by roughly 0.022 eV. No negative state was found to be stable in the gap (though the crossing (+1/−1) lies only 0.36 eV inside the conduction band).", "Counting from the valence-band top, the study from r²SCAN's energies, in the same gap, has (+1/0) shallow, about 0.022 eV from the conduction-band bottom by a hydrogen-like model.", "At a charge of +1, it has 4 Se at 2.69 to 2.73 Å, where Zn had 4 Se at 2.45 Å.", "A shallow level's depth isn't the hybrid's own, since the model takes its mass and permittivity from the study in r²SCAN. HSE06 often makes so wide a gap too narrow, by a few tenths of an eV or, in the widest, by over 2 eV, so levels may lie further from one edge or both than is given, and one just inside the true gap may be missed.", "Another form of this crystal is 4 meV per atom lower, so this one may be unstable to a distortion that this supercell can't hold."]}, "run_times": {"this_property": ["Our DFT code, r²SCAN single point (4 atoms, 144 k-points): 6 s on 4 vCPUs (AMD EPYC).", "Our DFT code, HSE06 single point (4 atoms, 144 k-points): 9 s on 16 vCPUs (AMD EPYC).", "Our DFT code, r²SCAN single point with band energies (4 atoms, 245 k-points, bands at 4 k-points): 7 s on 4 vCPUs (AMD EPYC).", "Our DFT code, r²SCAN DFPT Γ-point phonons, permittivity and Born charges with their ground state (4 atoms, 196 k-points, further k-points of its own for the field's response): 37 s on 4 vCPUs (AMD EPYC).", "pydefect, finite-size charge corrections, 12 runs: 2 to 3 s each on 4 vCPUs, summing to 29 s.", "Its runs, timed or not, include those on the perfect crystal, and the semilocal search for the defect's structures."]}}